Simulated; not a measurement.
{"formula": "ThPaSi2O8", "space_group": "I-4m2", "property": "effective masses", "method": {"name": "r²SCAN without spin–orbit coupling or phonons, as the bare bands' conductivity masses, averaged over each edge's carriers at 300 K", "program": "The DFT code and BoltzTraP2 26.3.1"}, "notes": ["A carrier's mass is the harmonic mean over directions.", "The distance to the next band is the least at one k-point, among the states within 0.1 eV of the edge.", "The masses are averaged over magnetic domains.", "The moments are held in their order, which a real crystal may have lost at 300 K. Another order, even of nearly the same energy, can halve or double a heavy mass.", "Values are capped at 50 mₑ. A heavier mass is only rough, and the interpolation's noise can make it far too light.", "In reality an actinide's 5f bands are much changed by spin–orbit coupling and by correlation, which are left out, so the figures for any edge that is made of them are only a rough guide.", "The remaining notes are on the crystal's structure and ground state.", "Few compounds of Pa have been made, so a missing competing phase is likelier than usual.", "A partly filled 5f shell has several states in r²SCAN, and a calculation can end in one that is up to 0.1 eV per atom above the lowest, with another gap and another ranking of the magnetic orders.", "r²SCAN puts the filled 5f levels of protactinium too high and the empty ones too low, so the real gap may be much wider than r²SCAN's, as it was by 1.5 to 2 eV in our tests of three dioxides.", "With spin–orbit coupling a gap in r²SCAN is usually too narrow, so it needn't be nearer the real one than the gap without.", "r²SCAN can choose the wrong magnetic order, or give one to a crystal that really has none."], "caution": "Some of these results are doubtful; see the notes after them.", "values": {"electron_mass_mₑ": 28, "electron_masses_by_direction_mₑ": {"in the ab plane": "over 50", "along c": 9.5}, "electron_density_of_states_mass_mₑ": 19, "effective_density_of_conduction_states_at_300_K_per_cm3": 2.2e+21, "distance_to_the_next_conduction_band_of_its_spin_eV": 0.24, "hole_mass_mₑ": 33, "hole_masses_by_direction_mₑ": {"in the ab plane": "over 50", "along c": 13}, "hole_density_of_states_mass_mₑ": 16, "effective_density_of_valence_states_at_300_K_per_cm3": 1.6e+21, "distance_to_the_next_valence_band_of_its_spin_eV": "over 3"}, "structure": {"cell": {"a": 7.101, "c": 6.32}, "sites": [["Th", "2a", 0, 0, 0], ["Pa", "2c", 0, 0.5, 0.25], ["Si", "2b", 0, 0, 0.5], ["Si", "2d", 0, 0.5, 0.75], ["O", "8i", 0.1782, 0, 0.6648], ["O", "8i", 0.3239, 0, 0.0836]], "relaxed_in": "r²SCAN", "starting_structure": "a calculated one from the Alexandria database"}, "ground_state": {"method": "r²SCAN", "program": "dft", "energy_above_hull_meV_per_atom": 8, "magnetic_order": "antiferromagnetic"}, "notes_on_the_results": {"notes": ["Electrons: 670 mₑ in the ab plane and 9.54 along c, with a harmonic mean of 27.8. Their density-of-states mass, with all bands and valleys, is 19.4 mₑ. At the edge's own wavevector, the next band of its spin lies 0.36 eV higher. Among the states within 0.1 eV of the edge, that vertical distance falls to about 0.24 eV.", "Holes: 140 mₑ in the ab plane and 12.8 along c, with a harmonic mean of 32.6. Their density-of-states mass, with all bands and valleys, is 15.7 mₑ. At the edge's own wavevector, the next band of its spin lies 4.37 eV lower. Among the states within 0.1 eV of the edge, that vertical distance falls to about 3.67 eV.", "The gap of these bands, 0.85 eV, is well under HSE06's, 3.03, so their edges may be other states than the real ones, or have other shapes.", "The magnetic cell is twice as large as the crystal's primitive cell. That folds the bands, so the next band can be the same one, brought from another wavevector.", "The remaining notes are on the crystal's structure and ground state.", "The ground state's moments on protactinium are the spins alone, without the orbital moments that spin–orbit coupling brings. The real moments on protactinium, and their order, may be quite different, or they may vanish."], "on_the_method": {"known_error": "We have no test on magnets or on bands as narrow as its electrons' and holes', whose masses depend strongly on the functional, and whose real carriers often hop as small polarons."}}, "run_times": {"this_property": ["r²SCAN single point with band energies, 4 runs (24 atoms, 120 k-points, spin-polarised): from 41 s (bands at 40 k-points) to 4.1 min (bands at 320 k-points) on 16 vCPUs (Intel Xeon), summing to 8.4 min.", "BoltzTraP2, band interpolation and Boltzmann transport (24 atoms, 8 bands, 106 irreducible k-points): 4 s on 4 vCPUs (AMD EPYC).", "Together these used 2.3 vCPU-hours."]}}